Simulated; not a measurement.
{"formula": "BiSb7Te12", "space_group": "C2/m", "property": "refractive index and optical absorption", "method": {"name": "r²SCAN+rVV10 by independent particles, moved to HSE06's gap, without excitons, local fields, phonons or spin–orbit coupling", "program": "dft", "known_error": "In our test on PbTe, whose gap spin–orbit coupling nearly closes, this method falsely made it a solar cell of 28% efficiency."}, "notes": ["The onsets share the error of HSE06's gap. In our tests on 56 compounds of Tl, Pb or Bi, HSE06 without spin–orbit coupling missed the measured gap by 0.5 eV on average, and was usually too wide.", "The remaining notes are on the crystal's structure and ground state.", "The ground state's band edges weren't searched for again with spin–orbit coupling, so its gap with that may be too wide. The ground state's two gaps alone don't show whether spin–orbit coupling has inverted the bands.", "Without spin–orbit coupling, the gap in r²SCAN+rVV10 of a compound of Pb, Bi or Po can be far wider than the real one, as it is in PbTe and Bi₂Te₃.", "With spin–orbit coupling a gap in r²SCAN+rVV10 is usually too narrow, unless the bands are inverted, so it needn't be nearer the real one than the gap without."], "caution": "Some of these results are doubtful; see the notes after them.", "values": {"refractive_index_at_long_wavelengths": 5.99, "electronic_permittivity": 35.9, "refractive_index_at_589_nm": 5.96, "refractive_index_at_589_nm_by_polarisation": {"along b": 5.19, "along a": 5.2, "perpendicular to the ab plane": 7.31}, "birefringence_at_long_wavelengths": 0.52, "birefringence_at_589_nm": 2.117, "abbe_number": null, "onset_of_direct_absorption_at_1_per_μm_eV": 0.66, "onset_above_band_gap_eV": 0.18, "onset_of_direct_absorption_at_10_per_μm_eV": 0.96, "direct_absorption_at_589_nm_per_μm": 120, "efficiency_of_an_ideal_solar_cell_0.5_μm_thick_by_direct_absorption_percent": 12.7}, "structure": {"cell": {"a": 14.898, "b": 17.192, "c": 11.474, "beta": 115.62}, "sites": [["Bi", "4i", 0.1035, 0, 0.8066], ["Sb", "4i", 0.3949, 0, 0.1879], ["Sb", "8j", 0.1004, 0.2498, 0.8055], ["Sb", "8j", 0.146, 0.375, 0.1919], ["Sb", "8j", 0.1477, 0.1257, 0.1908], ["Te", "2a", 0, 0, 0], ["Te", "2b", 0, 0.5, 0], ["Te", "4g", 0, 0.2499, 0], ["Te", "4i", 0.2198, 0, 0.6411], ["Te", "4i", 0.2852, 0, 0.3531], ["Te", "8j", 0.0341, 0.3754, 0.3547], ["Te", "8j", 0.0393, 0.1284, 0.3591], ["Te", "8j", 0.215, 0.2503, 0.6455], ["Te", "8j", 0.2491, 0.3741, -0.0004]], "relaxed_in": "r²SCAN+rVV10", "starting_structure": "an ordered model of a disordered alloy, made by putting other elements into a structure from the Materials Project or the Crystallography Open Database and relaxing it with the learned potential PET-OMat"}, "ground_state": {"method": "r²SCAN+rVV10", "program": "dft", "energy_above_hull_meV_per_atom": 0, "magnetic_order": "none"}, "notes_on_the_results": {"notes": ["Spin–orbit coupling takes much of r²SCAN's gap, so this spectrum, which lacks it, may be far from the real one.", "Every transition is moved up by 0.16 eV, which makes the least direct gap 0.48 eV, as in HSE06. That is also its band gap.", "The transition across r²SCAN+rVV10's least direct gap, at Γ, is weak: its Kane energy 2|p|²/m is 0.61 eV, as a mean over polarisations. The first transition at that point whose mean Kane energy is 1 eV or more lies 0.14 eV higher.", "The polarisations' onsets lie close together: their spread, from where one reaches 1 per μm to where all do, is 0.05 eV.", "Up to 7 eV, the mean ε₂, smoothed, has a peak of 63 at 2.0 eV.", "Light of 589 nm lies above the direct gap, so the index there is the real part of a complex one, which we haven't tested and which can change fast with the wavelength. The mean index doesn't rise from 656 nm to 486, where it is 6.95 and 3.54, so it has no Abbe number.", "Sunlight (AM1.5G) offers 66.8 mA/cm² above the band gap of 0.48 eV, of which a film 500 nm thick on a mirror, with no reflection at its front, absorbs 61.7. With only the radiative loss of a perfect absorber with that gap, a film's efficiency would be 12.7%.", "Local fields would lower the index and the absorption most for light polarised perpendicular to its layers. In our tests on four layered semiconductors, that index less the one within the layers was 0.2 to 0.6 too high, so a large birefringence may be half the real one, and a small one many times too small or of the wrong sign. With Bi, spin–orbit coupling could lower the edge by as much as 1.2 eV. If p, d or f levels of Bi, Sb and Te form a band edge, spin–orbit coupling mixes them, which can brighten a weak or forbidden transition, though not one that parity forbids."]}, "run_times": {"this_property": ["HSE06 single point with band energies (40 atoms, 4 k-points, bands at 8 k-points): 2.8 min on 32 vCPUs (Intel Xeon).", "r²SCAN+rVV10 single point with independent-particle optics, 2 runs (40 atoms, 3×3×3 k-mesh): 70 s (1 k-point for the optics, 52 empty bands) and 54 min (227 empty bands) on 16 vCPUs (AMD EPYC).", "Together these used 16 vCPU-hours."]}}